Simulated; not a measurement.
{"material": "PdCu₃ on diamond(001)", "family": "contacts to diamond", "design": {"semiconductor": "diamond", "face": "(001)", "contact": "PdCu3", "termination": null}, "name": "PdCu₃ on diamond(001)", "semiconductor": "diamond", "semiconductor_face": "(001)", "contact": "PdCu3", "contact_structure": "relaxed from COD 5910109", "contact_space_group": "Pm-3m", "spin": "none, so any magnetic order is left out", "terminating_element": null, "segregated_element": null, "method": "Periodic cells of alternating semiconductor and contact, each with two interfaces and its own orientation of the contact, which takes the strain. The learned potential PET-MAD chose each cell's endings and arrangement. Our DFT code then relaxed all but the semiconductor's middle in r²SCAN (PAW, 480 eV). A barrier joins r²SCAN's Fermi level to the bulk's HSE06 band edges through the electrostatic potential in that middle, with spin–orbit coupling in the valence edge. It and the interface energy are means of the cell's two interfaces. The interface energy is against the bulk semiconductor and the strained contact, whose strain energy is the learned potential's, at the chemical potentials given, which are in the middle of any range that is left free, and against the pure element for any added atoms. That with no reservoir has each cell at the potentials that favour it least, of those that the two crystals allow. A relaxation has settled once its forces are under 0.12 eV/Å and the next step promises under 0.03 eV, or once they are under 0.35 eV/Å and two steps have gained under 0.03 eV.", "check_against_measurements": {"summary": "This method failed its comparison with measurements on such contacts. Against published hole barriers of 38 contacts on bare or terminated diamond, it was 0.62 eV off (root mean square), and 0.31 eV too high on average. The difference between two contacts or terminations was 0.66 eV off, which ties with the 0.67 eV of predicting none. Compounds and interface energies are unchecked. That comparison came before terminated faces were made to keep their order, and a rerun of most of those cases was no better. The calculated gap is 5.30 eV, against a measured 5.47 (as quoted by Baumann and Nemanich, Journal of Applied Physics 83, 2072, 1998). So these values are this method's, and aren't known to be a real contact's.", "properties": {}}, "notes": ["every interface is clean and at 0 K; the search lets the outer 3 to 4 Å of each crystal mix, which for a reactive metal can take up most or all of the contact, as that may be only 11 Å thick", "the search is short and can miss the lowest arrangement, and the barriers have no image lowering or band bending", "the k-mesh is shifted to leave out the zone's centre, so states at a band's very edge aren't sampled; a negative barrier means that the Fermi level lies in the band, and its size is rough", "VASP supplied the band edges' small steps from the k-mesh to the true extrema, and the spin–orbit shift"], "electron_barrier_eV": 4.37, "hole_barrier_eV": 0.93, "hse06_band_gap_eV": 5.3, "interface_energy_J_per_m2": 4.37, "interface_energy_with_no_reservoir_J_per_m2": 4.44, "values_are": "means over the cells", "cells_without_a_result": 0, "barrier_standard_error_eV": 0.1, "barrier_standard_error_is": "from the 0.14 eV by which such a contact's cells usually scatter", "chemical_potentials_against_the_elements_eV": {"C": 0.0, "Pd": -0.2, "Cu": -0.07}, "cells": [{"contact_face": "(100)", "contact_strains_percent": [-3.1, -3.1], "area_angstrom2": 25.4, "formula": "C76Cu22Pd6", "electron_barrier_eV": 4.29, "hole_barrier_eV": 1.01, "interface_energy_J_per_m2": 3.99, "k_mesh": [6, 6, 1], "largest_force_eV_per_angstrom": 0.248, "relaxation_settled": true, "thickest_mixed_layer_angstrom": 0.0, "contact_atoms": 28, "contact_atoms_over_3.6_angstrom_from_the_semiconductors": 20, "structure_from_the_learned_potential": {"lattice_angstrom": [[5.035, 0.0, 0.0], [0.0, 5.035, 0.0], [2.521, -0.006, 30.469]], "species": ["Cu", "Pd", "Pd", "Cu", "Cu", "Cu", "Cu", "Cu", "C", "C", "C", "C", "C", "C", "C", "C", "C", "C", "C", "C", "C", "C", "C", "C", "C", "C", "C", "C", "C", "C", "C", "C", "C", "C", "C", "C", "C", "C", "C", "C", "C", "C", "C", "C", "C", "C", "C", "C", "C", "C", "C", "C", "C", "C", "C", "C", "C", "C", "C", "C", "C", "C", "C", "C", "C", "C", "C", "C", "C", "C", "C", "C", "C", "C", "C", "C", "C", "C", "C", "C", "C", "C", "C", "C", "Cu", "Cu", "Cu", "Cu", "Cu", "Cu", "Pd", "Pd", "Cu", "Cu", "Cu", "Cu", "Pd", "Pd", "Cu", "Cu", "Cu", "Cu", "Cu", "Cu"], "cartesian_positions_angstrom": [[0.002, 2.508, -11.445], [2.521, 2.55, -11.442], [0.002, 5.011, -11.443], [2.519, 0.017, -11.446], [3.78, 1.261, -9.57], [1.261, 1.263, -9.569], [3.778, 3.779, -9.453], [1.262, 3.78, -9.453], [3.774, 2.403, -7.987], [1.256, 0.124, -7.985], [1.266, 2.405, -7.982], [3.786, 0.121, -7.984], [-0.001, 2.492, -7.146], [2.52, 0.048, -7.145], [5.04, 0.033, -7.138], [2.523, 2.494, -7.14], [-0.002, 3.776, -6.255], [2.518, 3.788, -6.257], [2.516, 1.27, -6.191], [-0.0, 1.265, -6.196], [3.778, 3.779, -5.355], [1.26, 3.784, -5.36], [3.772, 1.259, -5.327], [1.257, 1.268, -5.321], [1.255, 2.532, -4.448], [1.257, 0.0, -4.453], [3.779, 5.036, -4.445], [3.78, 2.522, -4.449], [2.518, 2.518, -3.561], [2.518, 0.0, -3.561], [0.0, 2.518, -3.561], [0.0, 0.0, -3.561], [2.518, 3.777, -2.67], [2.518, 1.259, -2.67], [0.0, 3.777, -2.67], [0.0, 1.259, -2.67], [3.777, 1.259, -1.78], [3.777, 3.777, -1.78], [1.259, 1.259, -1.78], [1.259, 3.777, -1.78], [3.777, 2.518, -0.89], [3.777, 5.036, -0.89], [1.259, 2.518, -0.89], [1.259, 5.036, -0.89], [0.0, 0.0, 0.0], [0.0, 2.518, 0.0], [2.518, 0.0, 0.0], [2.518, 2.518, 0.0], [0.0, 1.259, 0.89], [0.0, 3.777, 0.89], [2.518, 1.259, 0.89], [2.518, 3.777, 0.89], [1.259, 3.777, 1.78], [1.259, 1.259, 1.78], [3.777, 3.777, 1.78], [3.777, 1.259, 1.78], [1.259, 0.0, 2.67], [1.259, 2.518, 2.67], [3.777, 0.0, 2.67], [3.777, 2.518, 2.67], [2.518, 2.518, 3.561], [2.518, 0.0, 3.561], [5.036, 2.518, 3.561], [5.036, 0.0, 3.561], [2.516, 3.778, 4.459], [2.521, 1.254, 4.455], [0.009, 1.251, 4.443], [5.036, 3.787, 4.448], [3.776, 3.78, 5.333], [3.782, 1.254, 5.325], [1.262, 1.259, 5.352], [1.259, 3.78, 5.353], [3.784, 2.515, 6.197], [3.782, -0.002, 6.2], [1.263, 0.001, 6.248], [1.261, 2.522, 6.244], [5.012, 2.516, 7.142], [2.551, 5.035, 7.14], [2.547, 2.518, 7.132], [5.011, 0.0, 7.144], [4.931, 3.771, 7.984], [4.929, 1.263, 7.986], [2.628, 3.775, 7.982], [2.624, 1.26, 7.983], [1.261, 3.777, 9.458], [1.261, 1.259, 9.459], [3.779, 3.774, 9.562], [3.778, 1.257, 9.563], [2.534, 2.514, 11.444], [5.028, 5.033, 11.444], [2.497, 5.032, 11.442], [0.03, 2.516, 11.442], [1.262, 1.255, 13.343], [3.78, 3.773, 13.335], [1.262, 3.774, 13.346], [3.78, 1.256, 13.333], [0.002, 2.51, 15.234], [2.528, 5.036, 15.234], [2.521, 2.516, 15.234], [0.007, 5.03, 15.235], [1.264, 1.256, 17.133], [3.782, 3.773, 17.124], [1.264, 3.774, 17.122], [3.781, 1.257, 17.136]]}, "structure_relaxed_in_r2scan": {"lattice_angstrom": [[5.035, 0.0, 0.0], [0.0, 5.035, 0.0], [2.518, -0.002, 30.507]], "species": ["Cu", "Pd", "Pd", "Cu", "Cu", "Cu", "Cu", "Cu", "C", "C", "C", "C", "C", "C", "C", "C", "C", "C", "C", "C", "C", "C", "C", "C", "C", "C", "C", "C", "C", "C", "C", "C", "C", "C", "C", "C", "C", "C", "C", "C", "C", "C", "C", "C", "C", "C", "C", "C", "C", "C", "C", "C", "C", "C", "C", "C", "C", "C", "C", "C", "C", "C", "C", "C", "C", "C", "C", "C", "C", "C", "C", "C", "C", "C", "C", "C", "C", "C", "C", "C", "C", "C", "C", "C", "Cu", "Cu", "Cu", "Cu", "Cu", "Cu", "Pd", "Pd", "Cu", "Cu", "Cu", "Cu", "Pd", "Pd", "Cu", "Cu", "Cu", "Cu", "Cu", "Cu"], "cartesian_positions_angstrom": [[0.002, 2.511, -11.442], [2.52, 2.528, -11.438], [0.002, 5.028, -11.438], [2.52, 0.01, -11.442], [3.779, 1.26, -9.495], [1.261, 1.26, -9.495], [3.779, 3.778, -9.482], [1.262, 3.778, -9.482], [3.779, 2.519, -7.982], [1.259, 0.003, -7.982], [1.263, 2.518, -7.982], [3.781, 0.002, -7.982], [0.003, 2.514, -7.141], [2.52, 0.006, -7.144], [5.038, 0.002, -7.141], [2.521, 2.512, -7.141], [-0.006, 3.776, -6.228], [2.515, 3.777, -6.235], [2.517, 1.259, -6.22], [0.001, 1.257, -6.222], [3.769, 3.774, -5.345], [1.257, 3.774, -5.349], [3.777, 1.257, -5.34], [1.258, 1.257, -5.337], [1.259, 2.52, -4.45], [1.258, -0.006, -4.45], [3.777, 5.032, -4.45], [3.776, 2.518, -4.45], [2.518, 2.518, -3.561], [2.518, 0.0, -3.561], [0.0, 2.518, -3.561], [0.0, 0.0, -3.561], [2.518, 3.777, -2.67], [2.518, 1.259, -2.67], [0.0, 3.777, -2.67], [0.0, 1.259, -2.67], [3.777, 1.259, -1.78], [3.777, 3.777, -1.78], [1.259, 1.259, -1.78], [1.259, 3.777, -1.78], [3.777, 2.518, -0.89], [3.777, 5.036, -0.89], [1.259, 2.518, -0.89], [1.259, 5.036, -0.89], [0.0, 0.0, 0.0], [0.0, 2.518, 0.0], [2.518, 0.0, 0.0], [2.518, 2.518, 0.0], [0.0, 1.259, 0.89], [0.0, 3.777, 0.89], [2.518, 1.259, 0.89], [2.518, 3.777, 0.89], [1.259, 3.777, 1.78], [1.259, 1.259, 1.78], [3.777, 3.777, 1.78], [3.777, 1.259, 1.78], [1.259, 0.0, 2.67], [1.259, 2.518, 2.67], [3.777, 0.0, 2.67], [3.777, 2.518, 2.67], [2.518, 2.518, 3.561], [2.518, 0.0, 3.561], [5.036, 2.518, 3.561], [5.036, 0.0, 3.561], [2.512, 3.777, 4.45], [2.512, 1.259, 4.45], [0.002, 1.259, 4.451], [5.036, 3.776, 4.45], [3.775, 3.776, 5.338], [3.774, 1.258, 5.336], [1.258, 1.253, 5.349], [1.256, 3.766, 5.347], [3.776, 2.516, 6.22], [3.776, -0.001, 6.22], [1.258, -0.009, 6.23], [1.259, 2.51, 6.235], [5.029, 2.518, 7.141], [2.521, 5.036, 7.14], [2.524, 2.517, 7.144], [5.031, -0.0, 7.142], [5.036, 3.775, 7.982], [5.036, 1.26, 7.982], [2.52, 3.779, 7.982], [2.52, 1.256, 7.982], [1.26, 3.777, 9.483], [1.26, 1.259, 9.483], [3.778, 3.776, 9.494], [3.778, 1.259, 9.494], [2.526, 2.517, 11.442], [5.031, 5.035, 11.442], [2.513, 5.035, 11.438], [0.009, 2.517, 11.438], [1.261, 1.258, 13.343], [3.778, 3.776, 13.341], [1.261, 3.776, 13.344], [3.778, 1.258, 13.34], [0.001, 2.515, 15.254], [2.521, 5.036, 15.254], [2.519, 2.518, 15.254], [0.003, 5.033, 15.254], [1.261, 1.258, 17.166], [3.779, 3.776, 17.163], [1.261, 3.776, 17.163], [3.779, 1.258, 17.167]]}}, {"contact_face": "(110)", "contact_strains_percent": [2.8, -3.1], "area_angstrom2": 38.0, "formula": "C132Cu32Pd12", "electron_barrier_eV": 4.44, "hole_barrier_eV": 0.85, "interface_energy_J_per_m2": 4.75, "k_mesh": [6, 4, 1], "largest_force_eV_per_angstrom": 0.277, "relaxation_settled": true, "thickest_mixed_layer_angstrom": 0.0, "contact_atoms": 44, "contact_atoms_over_3.6_angstrom_from_the_semiconductors": 28, "structure_from_the_learned_potential": {"lattice_angstrom": [[5.035, 0.0, 0.0], [0.0, 7.553, 0.0], [-1.271, -2.515, 34.62]], "species": ["Cu", "Cu", "Pd", "Pd", "Cu", "Cu", "Cu", "Cu", "Pd", "Pd", "Cu", "Cu", "C", "C", "C", "C", "C", "C", "C", "C", "C", "C", "C", "C", "C", "C", "C", "C", "C", "C", "C", "C", "C", "C", "C", "C", "C", "C", "C", "C", "C", "C", "C", "C", "C", "C", "C", "C", "C", "C", "C", "C", "C", "C", "C", "C", "C", "C", "C", "C", "C", "C", "C", "C", "C", "C", "C", "C", "C", "C", "C", "C", "C", "C", "C", "C", "C", "C", "C", "C", "C", "C", "C", "C", "C", "C", "C", "C", "C", "C", "C", "C", "C", "C", "C", "C", "C", "C", "C", "C", "C", "C", "C", "C", "C", "C", "C", "C", "C", "C", "C", "C", "C", "C", "C", "C", "C", "C", "C", "C", "C", "C", "C", "C", "C", "C", "C", "C", "C", "C", "C", "C", "C", "C", "C", "C", "C", "C", "C", "C", "C", "C", "C", "C", "Cu", "Cu", "Pd", "Pd", "Cu", "Cu", "Cu", "Cu", "Pd", "Pd", "Cu", "Cu", "Cu", "Cu", "Cu", "Cu", "Cu", "Cu", "Pd", "Pd", "Cu", "Cu", "Cu", "Cu", "Cu", "Cu", "Pd", "Pd", "Cu", "Cu", "Cu", "Cu"], "cartesian_positions_angstrom": [[5.046, 4.335, -13.877], [5.045, 0.684, -13.878], [2.528, 0.702, -13.835], [2.529, 4.317, -13.834], [1.284, 6.287, -12.77], [3.771, 6.289, -12.772], [1.253, 2.51, -12.444], [3.798, 2.51, -12.443], [0.008, 4.661, -11.281], [0.01, 0.363, -11.278], [2.528, 0.338, -11.178], [2.526, 4.69, -11.18], [2.527, 6.289, -9.877], [0.004, 6.288, -9.864], [2.523, 1.706, -9.665], [2.524, 3.318, -9.672], [0.008, 3.313, -9.667], [0.008, 1.704, -9.658], [3.777, 6.29, -9.024], [1.272, 6.292, -9.028], [3.787, 3.654, -8.87], [3.784, 1.364, -8.861], [1.264, 3.659, -8.868], [1.264, 1.36, -8.862], [3.779, 0.02, -8.073], [3.781, 4.997, -8.081], [1.263, 5.001, -8.078], [1.26, 0.019, -8.068], [1.267, 2.512, -7.868], [3.781, 2.513, -7.864], [5.041, 5.029, -7.168], [2.52, 0.001, -7.165], [5.035, 0.003, -7.164], [2.522, 5.019, -7.17], [0.008, 2.514, -7.028], [2.522, 2.512, -7.03], [5.036, 6.291, -6.27], [2.528, 6.284, -6.272], [5.043, 3.791, -6.205], [2.516, 3.784, -6.203], [5.043, 1.239, -6.211], [2.523, 1.241, -6.208], [3.783, 6.289, -5.357], [1.264, 6.283, -5.369], [3.78, 3.788, -5.324], [1.263, 3.79, -5.32], [3.785, 1.24, -5.33], [1.262, 1.239, -5.329], [3.777, 7.548, -4.453], [1.26, 2.512, -4.445], [3.777, 5.035, -4.45], [1.259, -0.013, -4.455], [1.257, 5.035, -4.449], [3.776, 2.511, -4.446], [2.518, 0.0, -3.561], [2.518, 2.518, -3.561], [2.518, 5.036, -3.561], [0.0, 0.0, -3.561], [0.0, 2.518, -3.561], [0.0, 5.036, -3.561], [2.518, 1.259, -2.67], [2.518, 3.777, -2.67], [2.518, 6.294, -2.67], [0.0, 1.259, -2.67], [0.0, 3.777, -2.67], [5.036, 6.294, -2.67], [3.777, 6.294, -1.78], [3.777, 1.259, -1.78], [3.777, 3.777, -1.78], [1.259, 6.294, -1.78], [1.259, 1.259, -1.78], [1.259, 3.777, -1.78], [3.777, 7.553, -0.89], [3.777, 2.518, -0.89], [3.777, 5.036, -0.89], [1.259, 7.553, -0.89], [1.259, 2.518, -0.89], [1.259, 5.036, -0.89], [0.0, 5.036, 0.0], [0.0, 0.0, 0.0], [0.0, 2.518, 0.0], [2.518, 5.036, 0.0], [2.518, 0.0, 0.0], [2.518, 2.518, 0.0], [0.0, 6.294, 0.89], [0.0, 1.259, 0.89], [0.0, 3.777, 0.89], [2.518, 6.294, 0.89], [2.518, 1.259, 0.89], [2.518, 3.777, 0.89], [1.259, 3.777, 1.78], [1.259, 6.294, 1.78], [1.259, 1.259, 1.78], [3.777, 3.777, 1.78], [3.777, 6.294, 1.78], [3.777, 1.259, 1.78], [1.259, 5.036, 2.67], [1.259, 7.553, 2.67], [1.259, 2.518, 2.67], [3.777, 5.036, 2.67], [3.777, 7.553, 2.67], [3.777, 2.518, 2.67], [2.518, 2.518, 3.561], [2.518, 5.036, 3.561], [2.518, 0.0, 3.561], [5.036, 2.518, 3.561], [5.036, 5.036, 3.561], [5.036, 0.0, 3.561], [2.52, 1.276, 4.438], [5.044, 1.275, 4.435], [0.007, 6.278, 4.436], [2.523, 6.278, 4.438], [5.038, 3.775, 4.472], [2.519, 3.778, 4.472], [1.265, 1.278, 5.313], [3.781, 6.279, 5.314], [3.782, 1.268, 5.313], [1.265, 6.278, 5.314], [1.261, 3.776, 5.377], [3.777, 3.774, 5.372], [3.783, 7.548, 6.137], [1.263, 0.001, 6.135], [1.266, 5.043, 6.274], [3.776, 5.039, 6.277], [1.269, 2.511, 6.276], [3.783, 2.512, 6.273], [5.034, -0.004, 6.978], [2.53, -0.003, 6.972], [0.004, 5.062, 7.187], [2.518, 5.064, 7.187], [0.007, 2.493, 7.185], [2.529, 2.493, 7.188], [0.001, 6.405, 7.975], [0.004, 1.148, 7.972], [2.525, 6.403, 7.971], [2.524, 1.146, 7.971], [0.0, 3.776, 8.136], [2.525, 3.781, 8.138], [1.263, 6.744, 8.762], [1.263, 0.802, 8.762], [3.78, 6.746, 8.778], [3.784, 0.804, 8.776], [1.261, 3.772, 8.974], [3.783, 3.772, 8.983], [3.78, 5.374, 10.287], [3.78, 2.171, 10.288], [1.263, 5.4, 10.382], [1.262, 2.144, 10.383], [0.016, -0.005, 11.55], [2.508, -0.005, 11.553], [5.023, 3.772, 11.876], [2.538, 3.771, 11.876], [3.78, 5.74, 12.945], [3.781, 1.803, 12.945], [1.262, 1.82, 12.983], [1.262, 5.721, 12.983], [2.53, 3.771, 14.309], [2.512, -0.005, 14.285], [5.022, 3.772, 14.311], [5.042, -0.005, 14.287], [3.777, 5.663, 15.558], [3.777, 1.879, 15.559], [1.26, 5.658, 15.583], [1.26, 1.884, 15.582], [5.032, 3.771, 16.863], [5.033, -0.005, 16.864], [2.515, 3.772, 16.864], [2.515, -0.005, 16.865], [1.257, 5.663, 18.17], [1.257, 1.879, 18.17], [3.775, 5.659, 18.147], [3.775, 1.884, 18.147], [2.499, 3.771, 19.415], [2.519, -0.005, 19.441], [5.044, 3.772, 19.417], [5.026, -0.004, 19.443]]}, "structure_relaxed_in_r2scan": {"lattice_angstrom": [[5.035, 0.0, 0.0], [0.0, 7.553, 0.0], [-1.267, -2.519, 34.613]], "species": ["Cu", "Cu", "Pd", "Pd", "Cu", "Cu", "Cu", "Cu", "Pd", "Pd", "Cu", "Cu", "C", "C", "C", "C", "C", "C", "C", "C", "C", "C", "C", "C", "C", "C", "C", "C", "C", "C", "C", "C", "C", "C", "C", "C", "C", "C", "C", "C", "C", "C", "C", "C", "C", "C", "C", "C", "C", "C", "C", "C", "C", "C", "C", "C", "C", "C", "C", "C", "C", "C", "C", "C", "C", "C", "C", "C", "C", "C", "C", "C", "C", "C", "C", "C", "C", "C", "C", "C", "C", "C", "C", "C", "C", "C", "C", "C", "C", "C", "C", "C", "C", "C", "C", "C", "C", "C", "C", "C", "C", "C", "C", "C", "C", "C", "C", "C", "C", "C", "C", "C", "C", "C", "C", "C", "C", "C", "C", "C", "C", "C", "C", "C", "C", "C", "C", "C", "C", "C", "C", "C", "C", "C", "C", "C", "C", "C", "C", "C", "C", "C", "C", "C", "Cu", "Cu", "Pd", "Pd", "Cu", "Cu", "Cu", "Cu", "Pd", "Pd", "Cu", "Cu", "Cu", "Cu", "Cu", "Cu", "Cu", "Cu", "Pd", "Pd", "Cu", "Cu", "Cu", "Cu", "Cu", "Cu", "Pd", "Pd", "Cu", "Cu", "Cu", "Cu"], "cartesian_positions_angstrom": [[5.038, 4.343, -13.88], [5.038, 0.687, -13.88], [2.52, 0.702, -13.837], [2.52, 4.329, -13.837], [1.258, 6.292, -12.762], [3.781, 6.292, -12.762], [1.237, 2.516, -12.457], [3.803, 2.516, -12.457], [-0.0, 4.632, -11.285], [0.0, 0.4, -11.286], [2.518, 0.336, -11.175], [2.518, 4.698, -11.173], [2.516, 6.294, -9.876], [-0.001, 6.295, -9.89], [2.516, 1.718, -9.668], [2.518, 3.316, -9.665], [-0.003, 3.309, -9.656], [-0.002, 1.724, -9.661], [3.772, 6.296, -9.034], [1.26, 6.295, -9.033], [3.775, 3.674, -8.865], [3.775, 1.361, -8.869], [1.257, 3.668, -8.866], [1.257, 1.367, -8.87], [3.776, 0.031, -8.075], [3.775, 5.005, -8.077], [1.257, 5.003, -8.08], [1.257, 0.035, -8.079], [1.26, 2.516, -7.866], [3.772, 2.516, -7.87], [5.036, 5.028, -7.171], [2.515, 0.003, -7.17], [5.035, 0.002, -7.169], [2.514, 5.029, -7.173], [-0.003, 2.521, -7.033], [2.517, 2.521, -7.032], [5.033, 6.291, -6.274], [2.514, 6.29, -6.275], [5.034, 3.793, -6.205], [2.518, 3.794, -6.208], [5.034, 1.244, -6.213], [2.517, 1.246, -6.212], [3.773, 6.298, -5.368], [1.256, 6.298, -5.369], [3.775, 3.793, -5.327], [1.26, 3.793, -5.329], [3.776, 1.24, -5.329], [1.257, 1.243, -5.33], [3.778, 7.548, -4.449], [1.259, 2.518, -4.445], [3.776, 5.043, -4.456], [1.258, -0.005, -4.452], [1.259, 5.044, -4.456], [3.776, 2.517, -4.447], [2.518, 0.0, -3.561], [2.518, 2.518, -3.561], [2.518, 5.036, -3.561], [0.0, 0.0, -3.561], [0.0, 2.518, -3.561], [0.0, 5.036, -3.561], [2.518, 1.259, -2.67], [2.518, 3.777, -2.67], [2.518, 6.294, -2.67], [0.0, 1.259, -2.67], [0.0, 3.777, -2.67], [5.036, 6.294, -2.67], [3.777, 6.294, -1.78], [3.777, 1.259, -1.78], [3.777, 3.777, -1.78], [1.259, 6.294, -1.78], [1.259, 1.259, -1.78], [1.259, 3.777, -1.78], [3.777, 7.553, -0.89], [3.777, 2.518, -0.89], [3.777, 5.036, -0.89], [1.259, 7.553, -0.89], [1.259, 2.518, -0.89], [1.259, 5.036, -0.89], [0.0, 5.036, 0.0], [0.0, 0.0, 0.0], [0.0, 2.518, 0.0], [2.518, 5.036, 0.0], [2.518, 0.0, 0.0], [2.518, 2.518, 0.0], [0.0, 6.294, 0.89], [0.0, 1.259, 0.89], [0.0, 3.777, 0.89], [2.518, 6.294, 0.89], [2.518, 1.259, 0.89], [2.518, 3.777, 0.89], [1.259, 3.777, 1.78], [1.259, 6.294, 1.78], [1.259, 1.259, 1.78], [3.777, 3.777, 1.78], [3.777, 6.294, 1.78], [3.777, 1.259, 1.78], [1.259, 5.036, 2.67], [1.259, 7.553, 2.67], [1.259, 2.518, 2.67], [3.777, 5.036, 2.67], [3.777, 7.553, 2.67], [3.777, 2.518, 2.67], [2.518, 2.518, 3.561], [2.518, 5.036, 3.561], [2.518, 0.0, 3.561], [5.036, 2.518, 3.561], [5.036, 5.036, 3.561], [5.036, 0.0, 3.561], [2.518, 1.276, 4.44], [5.034, 1.276, 4.438], [-0.002, 6.277, 4.44], [2.519, 6.278, 4.44], [5.039, 3.776, 4.474], [2.521, 3.777, 4.475], [1.258, 1.275, 5.319], [3.776, 6.28, 5.322], [3.776, 1.274, 5.32], [1.259, 6.281, 5.32], [1.262, 3.769, 5.381], [3.78, 3.776, 5.383], [3.773, 7.554, 6.143], [1.257, 0.001, 6.145], [1.26, 5.035, 6.277], [3.777, 5.041, 6.282], [1.259, 2.511, 6.287], [3.776, 2.512, 6.282], [5.03, -0.001, 6.977], [2.518, -0.002, 6.978], [0.001, 5.065, 7.188], [2.517, 5.067, 7.186], [-0.003, 2.486, 7.191], [2.521, 2.486, 7.193], [-0.002, 6.4, 7.976], [-0.001, 1.152, 7.976], [2.516, 6.397, 7.976], [2.516, 1.151, 7.978], [-0.003, 3.776, 8.145], [2.519, 3.78, 8.145], [1.258, 6.76, 8.768], [1.256, 0.793, 8.768], [3.775, 6.753, 8.776], [3.776, 0.8, 8.776], [1.257, 3.776, 9.001], [3.776, 3.776, 8.987], [3.775, 5.371, 10.284], [3.775, 2.18, 10.284], [1.258, 5.435, 10.395], [1.257, 2.115, 10.396], [0.022, -0.002, 11.566], [2.492, -0.002, 11.567], [5.037, 3.774, 11.873], [2.514, 3.774, 11.873], [3.775, 5.737, 12.948], [3.775, 1.811, 12.947], [1.257, 1.825, 12.99], [1.257, 5.722, 12.99], [2.525, 3.773, 14.308], [2.508, -0.003, 14.285], [5.022, 3.773, 14.308], [5.04, -0.003, 14.285], [3.773, 5.666, 15.553], [3.773, 1.88, 15.553], [1.255, 5.666, 15.58], [1.255, 1.88, 15.58], [5.031, 3.773, 16.862], [5.031, -0.003, 16.862], [2.514, 3.773, 16.862], [2.514, -0.003, 16.862], [1.254, 5.666, 18.171], [1.254, 1.88, 18.171], [3.772, 5.666, 18.144], [3.772, 1.88, 18.144], [2.503, 3.773, 19.415], [2.52, -0.003, 19.439], [5.04, 3.773, 19.416], [5.023, -0.003, 19.439]]}}], "notes_on_the_results": {"notes": ["the search could add or remove atoms at the chemical potentials given, as if from a reservoir, and the interface energy includes what that gained; had the two crystals been their only source, with pure elements left over, the same cells would give 4.44 J/m², or less if those elements reacted in turn"]}, "run_times": ["structure search with the learned potential PET-MAD, 2 runs (104 to 176 atoms): 806 to 884 s each on 16 vCPUs (AMD EPYC, Intel Xeon).", "r²SCAN relaxation in our DFT code, 2 runs (104 to 176 atoms): 284 to 499 s each on 16 vCPUs (AMD EPYC, Intel Xeon).", "r²SCAN single point in our DFT code (104 atoms): 499 s on 16 vCPUs (Intel Xeon).", "r²SCAN single point in our DFT code (176 atoms): 132 s on 16 vCPUs (AMD EPYC)."]}